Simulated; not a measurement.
{"material": "amorphous SiO₂/largely crystalline HfO₂ with an oxide layer of Cs", "family": "dipole layers between amorphous silica and largely crystalline hafnia", "design": {"dopant": "Cs", "codopant": null, "share": 50}, "added_cations_1e14_per_cm2": {"Cs": 7.26}, "method": "Learned potentials made this structure. NEP89 quenched the two films, and PET-MAD relaxed them, and then, with every mass set to 25 u, melted the middle of the stack at 5000 K, held it at 3200 K for 4.5 ps, cooled it to 1400 K in 9 ps and then to 100 K, and relaxed it. r²SCAN at 500 eV (PAW, Γ point, dipole correction) then relaxed it for up to 12 steps, towards 0.12 eV/Å. Atoms tagged 0 stayed where the potentials put them, and those tagged 2 moved as one body. The undoped stacks' and crystalline oxides' values were calculated beforehand in the DFT code, with the same PAW files. A threshold shift is the vacuum step of a blank, which is the same stack with a layer of HfO₂, less this stack's.", "check_against_measurements": "This method missed its check: for six elements, differences between mean shifts were 0.32 V off, where 0.25 was allowed and predicting no change gives 0.44. That supports a large change's direction, and not its size. The other quantities are unchecked. No measured shift was compared for Cs.", "limits": "There is no silicon channel, gate metal or fixed charge, and the layer was put at the interface by hand. The potentials have no explicit long-range electrostatics. PET-MAD's energies favour large dipoles more than r²SCAN's do, so it probably exaggerates differences between layers. The slab's free faces can set its gap. The melt's height is fixed by an assumed volume for each oxide, which the added thickness mostly repeats.", "note": "This is one small glass. Its step scatters from glass to glass by 0.6 to 1.2 V, depending on the layer, so only the mean of many is a prediction. A state's shares are as the DFT code divides it among the atoms, and another division would give other shares.", "zero_of_the_shifts": "The blank only adds HfO₂ to HfO₂, which should shift nothing, yet its vacuum step lies 0.26 ± 0.05 V from that of the stack with no layer, for an unknown cause. So the zero of these shifts is unsure by about that much, and those from the blank were mostly more negative than the measured ones.", "threshold_shift_of_all_cells_V": {"mean": -2.41, "standard_error": 0.131, "cells": 118, "mean_from_the_stack_with_no_layer": -2.133}, "r2SCAN": {"vacuum_step_hafnia_less_silica_eV": 2.874, "slab_gap_eV": 1.111, "highest_filled_state_shares": {"O": 0.89, "Si": 0.0, "Hf": 0.04, "Cs": 0.07}, "lowest_empty_state_shares": {"O": 0.63, "Si": 0.3, "Hf": 0.0, "Cs": 0.07}, "threshold_shift_V": -3.608, "largest_force_left_eV_per_angstrom": 0.286, "dopants": {"Cs": {"effective_coordination_number": 3.68, "oxygen_bond_angstrom": 2.876, "share_of_its_oxygens_on_Si": 0.44, "share_of_its_oxygens_on_Hf": 0.56}}, "Si_O_Si_bridges": 48, "oxygens_on_one_Si": 1, "O_O_bonds": 0}, "structure_from_the_learned_potentials": {"cell_angstrom": [10.5, 10.5, 31.0], "elements": "O O Si O O O O O O O Si O O O Si Si O O Si Si O O Si Si O O Si O Si Si O Si Si Si Si Si O Si Si O Si O Si O O O O O Si O O O O O O Si O O O O O O O Si O O Si O O O O O O Hf Hf Hf O O O Hf O O O O O Hf O O O Hf Hf Hf O O O Hf O O O O O Hf O O O O O O O Hf O O O O Hf O Hf O O Hf Hf O O O Hf O O O O O Hf O Hf Hf Hf Hf O Hf O O O Hf O Hf Cs O Cs O Cs O Cs Cs O Cs Cs Cs", "tags": "101000101101001011110110100000111000111111111010111100001000001000010111221122212111221111121222212112122121221211111212211122222221111211122221111111111111", "positions_angstrom": [[8.42, 8.992, 10.235], [10.096, 2.97, 6.321], [1.128, 9.696, 11.505], [10.276, 7.886, 8.444], [8.275, 9.634, 7.801], [0.673, 5.413, 7.563], [8.527, 5.017, 10.61], [6.567, 9.819, 5.656], [1.039, 6.372, 10.028], [1.169, 0.597, 12.281], [7.968, 6.648, 6.67], [6.526, 5.654, 13.056], [10.433, 0.871, 7.866], [6.603, 4.826, 8.662], [6.401, 7.108, 12.188], [10.237, 1.318, 6.311], [4.759, 3.563, 13.302], [9.942, 2.191, 13.451], [8.674, 1.961, 12.474], [2.011, 5.258, 10.826], [8.426, 7.992, 5.814], [3.484, 2.412, 11.372], [6.192, 4.035, 12.666], [3.906, 7.888, 8.22], [3.26, 6.406, 11.022], [9.047, 0.356, 5.686], [1.273, 0.52, 8.696], [5.052, 3.951, 6.84], [8.095, 9.594, 6.188], [8.754, 8.41, 8.753], [6.126, 4.048, 11.046], [3.693, 7.908, 11.188], [3.071, 2.761, 9.84], [2.573, 0.771, 6.157], [4.541, 2.48, 7.291], [5.128, 10.182, 6.321], [4.131, 8.516, 9.729], [0.93, 1.408, 13.693], [8.66, 9.245, 11.826], [7.676, 8.127, 12.569], [6.966, 5.159, 10.171], [4.998, 7.941, 12.25], [3.205, 3.309, 12.709], [2.738, 4.313, 9.698], [2.24, 2.467, 13.714], [2.347, 10.496, 7.592], [7.405, 2.926, 13.026], [4.578, 6.407, 8.071], [9.663, 3.859, 10.321], [0.521, 4.237, 11.048], [6.544, 6.647, 10.645], [9.03, 2.478, 10.976], [7.896, 7.128, 8.239], [5.435, 1.147, 7.003], [3.135, 2.264, 6.495], [9.962, 4.317, 7.283], [8.318, 0.32, 12.278], [4.354, 2.448, 8.898], [2.32, 7.533, 7.981], [6.473, 6.124, 6.313], [8.878, 5.3, 6.56], [1.109, 0.936, 5.476], [2.438, 4.681, 12.395], [0.96, 6.769, 8.456], [9.624, 3.639, 8.73], [4.681, 8.892, 7.206], [5.628, 5.337, 7.464], [1.815, 1.867, 9.39], [3.78, 10.468, 5.397], [10.247, 8.93, 12.067], [0.896, 0.576, 15.002], [0.976, 9.965, 9.905], [5.849, 5.612, 23.592], [7.104, 2.11, 25.174], [8.663, 3.833, 20.009], [6.094, 2.117, 21.466], [8.572, 5.614, 23.779], [5.85, 2.111, 23.592], [5.812, 0.361, 25.549], [3.532, 7.146, 19.895], [5.81, 7.367, 25.548], [4.673, 0.43, 21.89], [4.745, 2.257, 19.913], [9.99, 7.332, 21.981], [0.557, 3.863, 25.54], [9.688, 7.363, 24.067], [2.216, 5.403, 19.881], [7.286, 9.368, 19.841], [7.192, 3.833, 21.639], [3.516, 0.581, 19.9], [8.556, 0.353, 20.473], [7.106, 9.109, 25.174], [9.882, 9.185, 19.95], [3.324, 2.113, 23.788], [5.853, 9.108, 23.59], [9.687, 3.862, 24.066], [0.558, 0.362, 25.541], [8.415, 7.454, 17.976], [8.574, 9.112, 23.78], [4.698, 3.847, 22.008], [9.947, 1.951, 19.952], [4.436, 7.365, 24.078], [3.321, 7.385, 18.03], [8.254, 7.361, 25.597], [2.999, 3.863, 25.6], [4.685, 7.305, 21.933], [5.811, 3.865, 25.549], [1.966, 3.852, 21.865], [8.252, 3.863, 25.592], [1.849, 9.111, 25.174], [9.982, 3.853, 21.812], [0.557, 7.362, 25.541], [2.216, 2.311, 19.861], [4.772, 5.475, 19.934], [6.154, 5.636, 21.453], [7.453, 1.967, 19.886], [0.82, 2.104, 21.38], [0.6, 5.607, 23.584], [8.793, 3.818, 18.079], [1.85, 5.61, 25.172], [7.106, 5.613, 25.173], [1.874, 7.58, 21.026], [7.203, 0.363, 21.922], [9.959, 0.374, 22.007], [9.687, 0.363, 24.068], [3.322, 9.115, 23.788], [2.998, 0.363, 25.603], [3.323, 5.614, 23.786], [0.597, 2.11, 23.586], [8.253, 0.361, 25.595], [4.438, 0.363, 24.079], [1.862, 0.142, 21.073], [8.582, 7.352, 19.852], [0.639, 9.069, 21.5], [5.935, 9.116, 21.441], [4.439, 3.865, 24.077], [9.973, 5.698, 19.925], [3.408, 3.855, 20.459], [7.452, 5.557, 19.864], [0.599, 9.108, 23.586], [8.57, 2.112, 23.78], [1.851, 2.112, 25.172], [2.996, 7.363, 25.601], [0.783, 5.623, 21.41], [10.056, 5.821, 13.365], [3.346, 0.242, 18.038], [6.404, 5.137, 17.354], [2.474, 8.83, 11.809], [6.736, 1.02, 9.657], [4.444, 9.094, 20.027], [5.88, 8.865, 17.476], [0.665, 5.27, 17.473], [7.168, 7.435, 21.484], [3.786, 0.533, 15.491], [1.067, 9.025, 17.465], [9.14, 1.41, 17.057]]}, "structure_after_r2SCAN": {"cell_angstrom": [10.5, 10.5, 31.0], "elements": "O O Si O O O O O O O Si O O O Si Si O O Si Si O O Si Si O O Si O Si Si O Si Si Si Si Si O Si Si O Si O Si O O O O O Si O O O O O O Si O O O O O O O Si O O Si O O O O O O Hf Hf Hf O O O Hf O O O O O Hf O O O Hf Hf Hf O O O Hf O O O O O Hf O O O O O O O Hf O O O O Hf O Hf O O Hf Hf O O O Hf O O O O O Hf O Hf Hf Hf Hf O Hf O O O Hf O Hf Cs O Cs O Cs O Cs Cs O Cs Cs Cs", "tags": "101000101101001011110110100000111000111111111010111100001000001000010111221122212111221111121222212112122121221211111212211122222221111211122221111111111111", "positions_angstrom": [[8.435, 8.977, 10.233], [10.096, 2.97, 6.321], [1.165, 9.704, 11.481], [10.276, 7.886, 8.444], [8.275, 9.634, 7.801], [0.673, 5.413, 7.563], [8.541, 5.0, 10.582], [6.567, 9.819, 5.656], [1.03, 6.363, 10.014], [1.226, 0.661, 12.133], [7.968, 6.648, 6.67], [6.531, 5.634, 13.055], [10.433, 0.871, 7.866], [6.603, 4.826, 8.662], [6.433, 7.079, 12.183], [10.237, 1.318, 6.311], [4.805, 3.524, 13.297], [10.007, 2.059, 13.478], [8.739, 1.921, 12.488], [1.971, 5.24, 10.853], [8.426, 7.992, 5.814], [3.519, 2.413, 11.355], [6.239, 4.003, 12.683], [3.906, 7.888, 8.22], [3.229, 6.41, 10.992], [9.047, 0.356, 5.686], [1.273, 0.52, 8.696], [5.052, 3.951, 6.84], [8.095, 9.594, 6.188], [8.754, 8.41, 8.753], [6.165, 4.001, 11.058], [3.7, 7.888, 11.197], [3.065, 2.785, 9.842], [2.573, 0.771, 6.157], [4.541, 2.48, 7.291], [5.128, 10.182, 6.321], [4.151, 8.512, 9.722], [1.044, 1.312, 13.644], [8.705, 9.222, 11.829], [7.668, 8.141, 12.55], [6.982, 5.118, 10.181], [5.022, 7.917, 12.218], [3.242, 3.29, 12.726], [2.716, 4.324, 9.688], [2.263, 2.461, 13.712], [2.347, 10.496, 7.592], [7.454, 2.889, 13.05], [4.578, 6.407, 8.071], [9.674, 3.843, 10.34], [0.54, 4.22, 11.048], [6.55, 6.609, 10.638], [9.056, 2.456, 10.989], [7.896, 7.128, 8.239], [5.435, 1.147, 7.003], [3.135, 2.264, 6.495], [9.962, 4.317, 7.283], [8.332, 0.289, 12.282], [4.354, 2.448, 8.898], [2.32, 7.533, 7.981], [6.473, 6.124, 6.313], [8.878, 5.3, 6.56], [1.109, 0.936, 5.476], [2.506, 4.662, 12.369], [0.96, 6.769, 8.456], [9.624, 3.639, 8.73], [4.681, 8.892, 7.206], [5.628, 5.337, 7.464], [1.834, 1.862, 9.376], [3.78, 10.468, 5.397], [10.293, 8.956, 12.044], [1.143, 0.316, 14.821], [1.022, 9.931, 9.864], [6.768, 3.574, 23.224], [8.023, 0.072, 24.806], [9.54, 1.813, 19.643], [7.006, 0.085, 21.104], [9.491, 3.576, 23.411], [6.769, 0.072, 23.224], [6.731, -1.677, 25.181], [4.44, 5.096, 19.572], [6.729, 5.329, 25.18], [5.588, -1.602, 21.495], [5.629, 0.224, 19.547], [10.884, 5.297, 21.579], [1.476, 1.824, 25.172], [10.607, 5.324, 23.699], [3.104, 3.361, 19.544], [8.2, 7.294, 19.424], [8.118, 1.807, 21.23], [4.424, -1.484, 19.66], [9.463, -1.685, 20.071], [8.025, 7.071, 24.806], [10.798, 7.142, 19.554], [4.243, 0.075, 23.42], [6.771, 7.069, 23.222], [10.606, 1.824, 23.698], [1.477, -1.676, 25.173], [9.41, 5.408, 17.519], [9.493, 7.073, 23.412], [5.639, 1.807, 21.64], [10.844, -0.078, 19.545], [5.355, 5.327, 23.71], [4.258, 5.291, 17.681], [9.172, 5.322, 25.229], [3.918, 1.824, 25.232], [5.605, 5.256, 21.525], [6.73, 1.826, 25.181], [2.862, 1.798, 21.53], [9.17, 1.824, 25.224], [2.768, 7.073, 24.806], [10.887, 1.826, 21.391], [1.476, 5.324, 25.173], [3.112, 0.286, 19.476], [5.66, 3.409, 19.578], [7.057, 3.608, 21.1], [8.341, -0.07, 19.492], [1.697, 0.074, 21.014], [1.519, 3.568, 23.216], [9.593, 1.834, 17.682], [2.769, 3.572, 24.804], [8.024, 3.574, 24.806], [2.766, 5.58, 20.622], [8.112, -1.687, 21.51], [10.854, -1.654, 21.608], [10.606, -1.675, 23.7], [4.241, 7.077, 23.42], [3.917, -1.675, 25.235], [4.242, 3.576, 23.418], [1.516, 0.072, 23.218], [9.172, -1.677, 25.227], [5.357, -1.675, 23.711], [2.763, -1.876, 20.752], [9.474, 5.345, 19.478], [1.525, 7.036, 21.147], [6.871, 7.071, 21.067], [5.357, 1.827, 23.709], [10.852, 3.679, 19.546], [4.298, 1.817, 20.157], [8.33, 3.569, 19.475], [1.518, 7.069, 23.218], [9.489, 0.073, 23.412], [2.77, 0.074, 24.804], [3.915, 5.324, 25.233], [1.657, 3.583, 21.05], [9.768, 5.145, 14.919], [4.199, -1.794, 17.758], [7.147, 3.159, 17.094], [2.52, 8.858, 11.784], [5.899, 0.481, 10.392], [5.358, 7.053, 19.659], [6.475, 7.043, 17.006], [1.559, 3.237, 17.154], [8.104, 5.406, 21.127], [3.884, 0.436, 16.473], [2.066, 7.058, 17.168], [9.625, -0.541, 16.709]]}, "run_times": ["melt and quench of 2 cells with the learned potential PET-MAD, 64 runs (156 atoms): 2,062 to 5,764 s each on 4 vCPUs (AMD EPYC, Intel Xeon).", "r²SCAN relaxation, 125 runs (156 atoms): 145 to 1,074 s each on 16 vCPUs (AMD EPYC, Intel Xeon).", "HSE06 single point, 4 runs (156 atoms): 440 to 993 s each on 16 vCPUs (AMD EPYC, Intel Xeon)."]}